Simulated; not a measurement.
{"material": "amorphous SiO₂/largely crystalline HfO₂ with an oxide layer of 50% C and 50% Y", "family": "dipole layers between amorphous silica and largely crystalline hafnia", "design": {"dopant": "Y", "codopant": "C", "share": 50}, "added_cations_1e14_per_cm2": {"C": 3.63, "Y": 3.63}, "method": "Learned potentials made this structure. NEP89 quenched the two films, and PET-MAD relaxed them, and then, with every mass set to 25 u, melted the middle of the stack at 5000 K, held it at 3200 K for 4.5 ps, cooled it to 1400 K in 9 ps and then to 100 K, and relaxed it. r²SCAN at 500 eV (PAW, Γ point, dipole correction) then relaxed it for up to 12 steps, towards 0.12 eV/Å. Atoms tagged 0 stayed where the potentials put them, and those tagged 2 moved as one body. The undoped stacks' and crystalline oxides' values were calculated beforehand in the DFT code, with the same PAW files. A threshold shift is the vacuum step of a blank, which is the same stack with a layer of HfO₂, less this stack's. In trials with C alone, no chain of bonds joined the silica to the hafnia in 12 of 16 cells. The shift of such a cell is that of two separate faces with the oxide between them, and not of a bonded gate stack. About half of the carbon was free CO₂.", "check_against_measurements": "This method missed its check: for six elements, differences between mean shifts were 0.32 V off, where 0.25 was allowed and predicting no change gives 0.44. That supports a large change's direction, and not its size. The other quantities are unchecked. No measured shift was compared for C. Measured with Y alone, in other stacks: −0.14 V for 0.1 nm of its oxide, and −0.22 V for 0.7 nm (Zheng et al., IEEE Transactions on Electron Devices, 2022).", "limits": "There is no silicon channel, gate metal or fixed charge, and the layer was put at the interface by hand. The potentials have no explicit long-range electrostatics. PET-MAD's energies favour large dipoles more than r²SCAN's do, so it probably exaggerates differences between layers. The slab's free faces can set its gap. The melt's height is fixed by an assumed volume for each oxide, which the added thickness mostly repeats.", "note": "This is one small glass. Its step scatters from glass to glass by 0.6 to 1.2 V, depending on the layer, so only the mean of many is a prediction. A state's shares are as the DFT code divides it among the atoms, and another division would give other shares.", "zero_of_the_shifts": "The blank only adds HfO₂ to HfO₂, which should shift nothing, yet its vacuum step lies 0.26 ± 0.05 V from that of the stack with no layer, for an unknown cause. So the zero of these shifts is unsure by about that much, and those from the blank were mostly more negative than the measured ones.", "threshold_shift_of_all_cells_V": {"mean": -0.481, "standard_error": 0.088, "cells": 124, "mean_from_the_stack_with_no_layer": -0.215}, "r2SCAN": {"vacuum_step_hafnia_less_silica_eV": 0.387, "slab_gap_eV": 3.808, "highest_filled_state_shares": {"O": 0.95, "Si": 0.0, "Hf": 0.05, "C": 0.0, "Y": 0.0}, "lowest_empty_state_shares": {"O": 0.7, "Si": 0.27, "Hf": 0.01, "C": 0.02, "Y": 0.0}, "threshold_shift_V": -1.155, "largest_force_left_eV_per_angstrom": 0.099, "dopants": {"C": {"effective_coordination_number": 2.92, "oxygen_bond_angstrom": 1.278, "share_of_its_oxygens_on_Si": 0.25, "share_of_its_oxygens_on_Hf": 0.42}, "Y": {"effective_coordination_number": 5.57, "oxygen_bond_angstrom": 2.29, "share_of_its_oxygens_on_Si": 0.16, "share_of_its_oxygens_on_Hf": 0.63}}, "Si_O_Si_bridges": 45, "oxygens_on_one_Si": 6, "O_O_bonds": 0}, "structure_from_the_learned_potentials": {"cell_angstrom": [10.5, 10.5, 30.0], "elements": "O Si Si O O Si Si O O Si O O O O O O Si Si O O O O O Si O O O O O Si O O Si Si Si O O O O O Si O Si O O Si O Si O O O O O O Si Si Si O Si O Si O O O O O Si Si Si O O O O O Hf O O O O O Hf O Hf O Hf O O O O Hf O O O O O Hf O Hf Hf O Hf O O Hf Hf O O O O Hf O O Hf O O Hf Hf O Hf Hf O Hf Hf O O O Hf O O O O Hf O Hf O O Hf Hf O O O O O O O C O O Y O O O O O C O C O O Y C O O Y O Y", "tags": "1000100101101101111100110000111110100111001011001001100111001011001001112222122121212212112222211222212112121122122112121111112121122112221111111111111111111111111111", "positions_angstrom": [[1.495, 3.701, 10.7], [0.858, 0.258, 6.689], [0.683, 7.931, 6.342], [0.767, 7.976, 7.972], [7.02, 1.523, 13.173], [5.648, 7.048, 6.596], [1.409, 3.101, 6.754], [0.005, 8.845, 12.658], [6.904, 7.275, 5.544], [2.898, 0.655, 14.141], [10.028, 9.412, 9.934], [8.52, 2.298, 8.217], [4.817, 3.036, 12.549], [5.224, 0.772, 11.438], [2.857, 6.079, 8.061], [2.472, 10.486, 12.656], [1.18, 5.196, 11.213], [5.439, 1.512, 12.851], [8.601, 7.774, 11.357], [1.932, 8.965, 10.358], [10.346, 3.455, 6.496], [1.143, 9.414, 5.808], [8.337, 10.418, 16.584], [4.854, 8.668, 10.078], [4.306, 6.373, 5.94], [8.108, 4.556, 6.995], [7.948, 8.412, 7.628], [8.141, 2.042, 5.744], [8.808, 0.024, 12.005], [7.261, 2.423, 9.276], [8.563, 5.156, 11.924], [2.488, 6.097, 10.85], [2.663, 9.104, 11.817], [8.178, 8.204, 6.008], [4.649, 0.981, 9.943], [1.36, 10.481, 8.212], [1.685, 6.778, 5.814], [3.29, 1.822, 10.005], [6.421, 9.03, 9.672], [0.638, 8.279, 14.701], [8.206, 0.493, 6.297], [6.148, 6.028, 7.744], [8.294, 1.564, 12.163], [6.993, 0.261, 7.392], [0.596, 4.854, 12.73], [9.439, 9.164, 11.424], [1.627, 2.932, 8.342], [8.802, 3.104, 6.82], [0.01, 6.07, 10.514], [5.395, 8.51, 7.325], [6.852, 3.969, 9.246], [7.853, 2.009, 10.693], [4.556, 7.121, 9.672], [9.749, 0.4, 6.812], [2.838, 5.842, 6.467], [2.587, 3.198, 9.614], [8.919, 6.273, 10.784], [4.228, 8.723, 11.598], [6.639, 9.308, 8.061], [1.596, 1.596, 6.121], [9.484, 4.317, 12.992], [2.412, 4.269, 6.182], [4.214, 10.014, 9.362], [5.828, 1.666, 9.082], [9.667, 7.594, 5.818], [8.064, 9.692, 5.303], [3.47, 5.925, 9.544], [0.899, 9.18, 9.063], [7.376, 5.182, 8.313], [8.239, 6.084, 9.342], [9.299, 4.687, 14.516], [3.785, 4.318, 9.538], [4.562, 6.6, 22.886], [4.232, 8.35, 24.697], [3.084, 10.1, 24.271], [7.041, 4.85, 24.651], [7.903, 5.923, 17.063], [9.485, 8.353, 24.694], [7.084, 10.104, 22.691], [0.507, 3.341, 16.319], [0.42, 1.35, 23.165], [6.555, 9.273, 15.777], [5.676, 4.85, 23.172], [8.59, 5.396, 20.451], [3.086, 3.1, 24.269], [1.789, 4.856, 24.647], [4.145, 2.817, 20.225], [7.09, 6.594, 22.689], [5.538, 9.969, 18.989], [6.966, 9.764, 20.477], [4.56, 3.1, 22.878], [4.558, 10.103, 22.886], [9.811, 6.604, 22.881], [1.787, 1.35, 24.637], [9.484, 4.856, 24.697], [0.351, 10.329, 19.818], [6.099, 2.266, 18.659], [8.34, 6.601, 24.274], [5.675, 1.353, 23.176], [9.482, 1.346, 24.693], [8.338, 3.102, 24.279], [5.854, 8.207, 21.088], [1.834, 3.104, 22.685], [8.059, 1.472, 18.087], [10.105, 3.238, 19.983], [7.09, 3.101, 22.693], [8.049, 3.013, 16.806], [9.81, 3.104, 22.889], [0.629, 7.058, 18.51], [6.328, 3.023, 20.517], [9.804, 10.101, 22.876], [7.043, 8.35, 24.643], [9.283, 4.428, 16.535], [1.834, 10.098, 22.684], [1.839, 6.6, 22.684], [2.647, 4.057, 20.674], [6.949, 6.529, 20.54], [4.229, 1.355, 24.697], [1.684, 4.982, 17.911], [3.086, 6.6, 24.272], [1.656, 3.179, 19.197], [4.171, 0.911, 19.516], [10.083, 6.784, 20.201], [8.356, 7.978, 20.275], [2.882, 5.486, 19.428], [0.186, 1.498, 21.004], [0.425, 4.855, 23.17], [5.324, 3.502, 14.646], [1.791, 8.352, 24.641], [10.122, 1.731, 18.424], [10.164, 4.65, 18.412], [8.338, 10.1, 24.273], [7.04, 1.355, 24.652], [1.31, 8.094, 16.891], [3.16, 8.112, 17.186], [4.231, 4.846, 24.692], [0.424, 8.354, 23.166], [5.672, 8.352, 23.173], [5.759, 4.872, 21.032], [5.873, 1.092, 21.052], [0.606, 4.836, 21.013], [8.552, 10.498, 19.527], [0.353, 8.552, 20.906], [1.24, 6.01, 16.194], [6.349, 0.849, 16.534], [6.734, 5.845, 17.598], [3.723, 4.663, 13.596], [9.334, 2.705, 12.702], [1.853, 4.25, 14.837], [4.558, 0.808, 14.005], [0.728, 9.843, 17.792], [2.331, 0.291, 19.727], [8.185, 2.738, 19.866], [2.684, 10.211, 15.435], [7.114, 10.31, 16.229], [6.426, 6.64, 18.566], [0.877, 8.367, 13.505], [3.025, 3.893, 16.766], [2.209, 2.066, 14.458], [1.52, 1.538, 17.155], [4.614, 3.786, 13.646], [2.027, 8.007, 12.955], [3.762, 1.211, 17.563], [5.094, 3.023, 16.811], [5.878, 5.003, 17.216], [4.515, 9.692, 16.755]]}, "structure_after_r2SCAN": {"cell_angstrom": [10.5, 10.5, 30.0], "elements": "O Si Si O O Si Si O O Si O O O O O O Si Si O O O O O Si O O O O O Si O O Si Si Si O O O O O Si O Si O O Si O Si O O O O O O Si Si Si O Si O Si O O O O O Si Si Si O O O O O Hf O O O O O Hf O Hf O Hf O O O O Hf O O O O O Hf O Hf Hf O Hf O O Hf Hf O O O O Hf O O Hf O O Hf Hf O Hf Hf O Hf Hf O O O Hf O O O O Hf O Hf O O Hf Hf O O O O O O O C O O Y O O O O O C O C O O Y C O O Y O Y", "tags": "1000100101101101111100110000111110100111001011001001100111001011001001112222122121212212112222211222212112121122122112121111112121122112221111111111111111111111111111", "positions_angstrom": [[1.525, 3.687, 10.693], [0.858, 0.258, 6.689], [0.683, 7.931, 6.342], [0.767, 7.976, 7.972], [7.014, 1.574, 13.119], [5.648, 7.048, 6.596], [1.409, 3.101, 6.754], [0.115, 8.933, 12.54], [6.904, 7.275, 5.544], [2.88, 0.647, 13.927], [10.033, 9.449, 9.915], [8.52, 2.298, 8.217], [4.817, 3.013, 12.328], [5.281, 0.716, 11.359], [2.857, 6.079, 8.061], [2.5, 10.479, 12.444], [1.201, 5.185, 11.182], [5.443, 1.521, 12.748], [8.666, 7.744, 11.332], [1.958, 8.87, 10.286], [10.346, 3.455, 6.496], [1.143, 9.414, 5.808], [8.194, 10.118, 16.282], [4.873, 8.638, 10.054], [4.306, 6.373, 5.94], [8.108, 4.556, 6.995], [7.948, 8.412, 7.628], [8.141, 2.042, 5.744], [8.756, -0.016, 11.99], [7.235, 2.416, 9.25], [8.56, 5.087, 11.746], [2.51, 6.087, 10.831], [2.676, 9.046, 11.742], [8.178, 8.204, 6.008], [4.652, 0.954, 9.896], [1.36, 10.481, 8.212], [1.685, 6.778, 5.814], [3.289, 1.785, 9.963], [6.441, 9.019, 9.665], [0.524, 8.107, 14.557], [8.206, 0.493, 6.297], [6.148, 6.028, 7.744], [8.287, 1.537, 12.113], [6.993, 0.261, 7.392], [0.548, 4.856, 12.664], [9.447, 9.162, 11.401], [1.627, 2.932, 8.342], [8.802, 3.104, 6.82], [0.055, 6.059, 10.434], [5.395, 8.51, 7.325], [6.852, 3.969, 9.246], [7.818, 1.934, 10.638], [4.594, 7.089, 9.639], [9.749, 0.4, 6.812], [2.838, 5.842, 6.467], [2.607, 3.179, 9.608], [8.967, 6.264, 10.705], [4.244, 8.662, 11.56], [6.639, 9.308, 8.061], [1.596, 1.596, 6.121], [9.451, 4.278, 12.854], [2.412, 4.269, 6.182], [4.233, 9.979, 9.319], [5.792, 1.689, 9.014], [9.667, 7.594, 5.818], [8.064, 9.692, 5.303], [3.49, 5.907, 9.535], [0.899, 9.18, 9.063], [7.376, 5.182, 8.313], [8.27, 6.114, 9.268], [9.11, 4.638, 14.335], [3.801, 4.299, 9.5], [4.286, 6.398, 22.563], [3.956, 8.147, 24.374], [2.807, 9.898, 23.948], [6.764, 4.648, 24.328], [7.824, 5.714, 16.811], [9.209, 8.15, 24.371], [6.807, 9.901, 22.368], [0.403, 3.081, 16.038], [0.143, 1.148, 22.842], [6.374, 9.02, 15.464], [5.4, 4.647, 22.85], [8.272, 5.191, 20.103], [2.81, 2.897, 23.946], [1.512, 4.653, 24.324], [3.964, 2.601, 19.868], [6.813, 6.392, 22.366], [5.346, 9.753, 18.669], [6.759, 9.526, 20.2], [4.283, 2.898, 22.555], [4.282, 9.9, 22.564], [9.534, 6.401, 22.558], [1.511, 1.148, 24.314], [9.208, 4.653, 24.374], [0.084, 10.105, 19.529], [5.934, 2.029, 18.346], [8.063, 6.398, 23.951], [5.398, 1.15, 22.853], [9.206, 1.144, 24.37], [8.061, 2.899, 23.956], [5.561, 8.019, 20.76], [1.558, 2.902, 22.362], [7.858, 1.214, 17.791], [9.898, 2.99, 19.719], [6.813, 2.898, 22.37], [7.945, 2.722, 16.491], [9.534, 2.902, 22.566], [0.484, 6.766, 18.366], [6.145, 2.82, 20.203], [9.528, 9.898, 22.553], [6.767, 8.148, 24.32], [9.173, 4.154, 16.296], [1.558, 9.895, 22.361], [1.562, 6.397, 22.362], [2.492, 3.779, 20.47], [6.636, 6.338, 20.216], [3.952, 1.152, 24.374], [1.517, 4.784, 17.779], [2.81, 6.397, 23.949], [1.475, 2.97, 18.964], [3.981, 0.688, 19.211], [9.814, 6.53, 20.004], [8.074, 7.779, 20.072], [2.708, 5.256, 19.296], [-0.037, 1.263, 20.718], [0.149, 4.652, 22.847], [5.109, 3.568, 14.439], [1.514, 8.15, 24.318], [9.944, 1.477, 18.173], [9.978, 4.386, 18.158], [8.061, 9.897, 23.95], [6.764, 1.152, 24.329], [1.072, 7.82, 16.733], [2.934, 7.94, 16.908], [3.954, 4.644, 24.369], [0.147, 8.151, 22.843], [5.396, 8.149, 22.85], [5.491, 4.657, 20.709], [5.648, 0.895, 20.732], [0.338, 4.632, 20.716], [8.354, 10.249, 19.228], [0.074, 8.343, 20.607], [1.025, 5.79, 16.021], [6.226, 0.574, 16.285], [6.652, 5.632, 17.323], [3.572, 4.639, 13.218], [9.377, 2.661, 12.561], [1.845, 4.132, 14.719], [4.55, 0.815, 13.885], [0.471, 9.582, 17.524], [2.087, 0.164, 19.312], [7.994, 2.479, 19.578], [2.58, 10.173, 15.165], [6.969, 10.028, 15.946], [6.273, 6.511, 18.197], [0.874, 8.316, 13.409], [2.932, 3.81, 16.602], [2.229, 2.076, 14.111], [1.349, 1.262, 17.009], [4.482, 3.798, 13.373], [2.056, 7.986, 12.921], [3.619, 1.024, 17.268], [4.923, 2.816, 16.545], [5.845, 4.71, 17.017], [4.36, 9.461, 16.489]]}, "run_times": ["melt and quench of 2 cells with the learned potential PET-MAD, 64 runs (166 atoms): 2,106 to 6,745 s each on 4 vCPUs (AMD EPYC, Intel Xeon).", "r²SCAN relaxation, 125 runs (166 atoms): 161 to 999 s each on 16 vCPUs (AMD EPYC, Intel Xeon).", "HSE06 single point, 4 runs (166 atoms): 435 to 1,223 s each on 16 vCPUs (AMD EPYC, Intel Xeon)."]}